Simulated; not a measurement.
{"formula": "TiNiSi", "space_group": "Pnma", "property": "electron–phonon coupling and superconductivity", "method": {"name": "An attempt at harmonic phonons and their coupling to the electrons by linear response in r²SCAN, without spin–orbit coupling, and then at the isotropic Eliashberg equations, with an assumed μ* of 0.13, the conventional value (arXiv:cond-mat/9604124), which we take at the phonons' root mean square energy", "program": "dft", "known_error": "In our tests on 39 superconductors it gave 0.3 to 5.5 times the measured transition temperature, and typically 1.3 times, on 20 its λ was typically 1.5 times the value inferred from experiment, and a few metals that hardly superconduct, or don't, got transitions of up to 12 K. Those runs had passed the checks that this one failed."}, "notes": ["The DFT code relaxed the crystal again in r²SCAN, where its volume is the same. Linear response gave its harmonic phonons and their coupling to the electrons, on a mesh that stands for a supercell 12 Å wide. The electrons' smearing of 0.4 eV, with which the phonons were calculated, can hide a weak charge-density wave. For the sums over the Fermi surface, the phonons and their coupling were interpolated onto a much denser mesh."], "caution": "Some of these results are doubtful; see the notes after them.", "values": {"electron_phonon_coupling_lambda": null, "superconducting_temperature_K": null}, "structure": {"cell": {"a": 6.128, "b": 3.642, "c": 6.967}, "sites": [["Ti", "4c", 0.0218, 0.25, 0.1814], ["Ni", "4c", 0.1401, 0.25, 0.5603], ["Si", "4c", 0.2667, 0.25, 0.8787]], "relaxed_in": "r²SCAN", "starting_structure": "a measured one from the Crystallography Open Database"}, "ground_state": {"method": "r²SCAN", "program": "dft", "energy_above_hull_meV_per_atom": 0, "magnetic_order": "none"}, "notes_on_the_results": {"notes": ["No value is given. It is a semimetal or a poor metal, with a plasma energy of 1.0 eV in r²SCAN, whose few carriers depend too much on the functional and the mesh.", "The run's numbers follow all the same. They may be far off.", "Coupling: λ = 0.04, with 0.09 states per eV per atom at r²SCAN's Fermi level. The density of states is averaged over much less than 0.1 eV, and a mean over that range differs from it. The phonons that couple have a logarithmic mean of 28.3 meV and a root mean square of 32.5 meV, so λ⟨ω²⟩ = 40 meV². That product goes inversely as the mass of the atoms that move, so it weighs light atoms most, and compares the strength of scattering only between crystals of like masses. The highest phonon is 55.1 meV.", "Phonons under 28.2 meV give half of λ. By wavevector, the 5% of the zone that couples most strongly gives half. The three lowest of the 36 branches give 6%. By the atoms that move, Ti gives 0.01, Ni gives 0.01 and Si gives 0.01.", "Transition: the isotropic Eliashberg equations give none down to 0.1 K with an assumed repulsion of μ* = 0.13, or even 0.10.", "The coupling makes the electrons 1 + λ = 1.04 times as heavy, and with that their heat capacity over the temperature is γ = 0.65 mJ/(mol K²) per formula unit. The bands alone give a plasma energy of E = 1.0 eV and a Fermi speed of v = 0.24 × 10⁶ m/s, in the mean over directions. With no isotropic transition, no gap, penetration depth or coherence length is given.", "With an eighth of the points on the mesh for the Fermi surface, λ comes out 3% lower. The density of states on the mesh for the Fermi surface is 9% below the converged one, so λ is probably about as much too low. The figure that is given for the states at the Fermi level is the converged one, and not the mesh's. The phonons' own mesh wasn't refined. At q = (0, 0, 0.5), q = (0, 0.5, 0.5), q = (0.5, 0, 0) and q = (0.5, 0.5, 0) in the reciprocal axes of the cell that is given, where a distortion would double the primitive cell, the phonons are merely interpolated, so an instability there could be missed.", "The remaining notes are on the crystal's structure and ground state.", "Learned potentials relaxed some other structures of this formula and put them higher, and DFT didn't calculate them, so one may still be lower."]}, "run_times": {"this_property": ["r²SCAN single point, 2 runs (12 atoms): 5 s (60 k-points) and 15 s (588 k-points) on 4 vCPUs.", "r²SCAN relaxation (12 atoms, 240 k-points, 3 steps): 12 s on 4 vCPUs (AMD EPYC 9R45).", "r²SCAN DFPT electron–phonon coupling with its ground state, Boltzmann resistivity and Eliashberg equations (12 atoms, 216 k-points, 8-point q-mesh, 4,096-point fine k- and q-mesh): 39 min on 60 vCPUs (AMD EPYC).", "Together these used 39 vCPU-hours."]}}